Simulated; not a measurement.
{"formula": "CuAlS2", "space_group": "I-42d", "property": "vacancy", "of": {"defect": "S vacancy", "charge": 0}, "method": {"name": "r²SCAN supercell, relaxed in a fixed cell", "program": "dft", "known_error": "In 25 pure metals the vacancy's energy was 0.3 eV from the measured one on average and up to 1.1 eV off, and five vacancies other than O's in compounds with a gap were 0.2 to 1.1 eV too low; no alloy or metallic compound was checked, and of magnetic compounds only two oxides, whose O vacancies were 0.3 and 0.9 eV too high."}, "notes": ["It is in a supercell of 64 atoms that repeats every 10.6 Å.", "In the compound the chemical potential of S is at most its element's, and wherever it is lower, the vacancy costs less by as much.", "Only the neutral defect was calculated, though in a crystal with a gap a charged one may cost less.", "The remaining notes are on the crystal's structure and ground state.", "r²SCAN puts Cu's and Ag's filled d levels too high, so such a compound's gap is typically 0.6 to 1.1 eV too narrow, and can close."], "structure": {"cell": {"a": 5.294, "c": 10.478}, "sites": [["Cu", "4a", 0, 0, 0], ["Al", "4b", 0, 0, 0.5], ["S", "8d", 0.2568, 0.25, 0.125]], "relaxed_in": "r²SCAN", "starting_structure": "a measured one from the Crystallography Open Database"}, "values": {"formation_energy_with_its_atom_put_in_its_element_eV": 3.7, "the_same_with_no_atom_moved_eV": 4.7, "element_as": "orthorhombic S₈ (space group Fddd)", "change_of_net_moment_muB": 0.0}, "ground_state": {"method": "r²SCAN", "program": "dft", "energy_above_hull_meV_per_atom": 0, "magnetic_order": "none"}, "notes_on_the_results": {"notes": ["Relaxing moves the nearest atoms: 2 Al by 0.29 Å inwards on average; 2 Cu by 0.84 Å inwards on average. The distances that shorten by 0.4 Å or more, to under 3.6 Å, are 1 Cu–Cu from 3.72 to 2.46 Å and 4 Al–Cu from 3.73 to 2.77 Å.", "The crystal's gap in r²SCAN is 2.28 eV, and the vacancy leaves 2.0 empty states in it, about 1.4 eV above the valence band, and 4.0 empty states in it, about 2.0 eV above the valence band. Its filled levels lie in the valence band or near it, so any electrons that it frees have gone there.", "A learned potential (PET-OMat) gave DFT its first guess. It also pushed the atoms around this vacancy to look for other minima, and the lowest that it reached in that way led DFT to the form that counts. Such a search can miss a still lower one. Also relaxed: the same site from its first guess, 0.23 eV higher (its largest move is Cu's 0.49 Å and its tightest new contact is Al–Al at 2.83 Å)."]}, "run_times": {"this_property": ["The learned potential PET-OMat, relaxations of a supercell with a vacancy (63 atoms, 1 defect position): 35 s on 16 vCPUs (Intel Xeon).", "r²SCAN relaxation in a fixed cell, 4 runs (9 k-points): from 64 s (64 atoms, 4 steps) to 7.6 min (63 atoms, 11 steps) on 16 vCPUs (AMD EPYC), summing to 12 min.", "r²SCAN single point, 8 runs (63 atoms): from 19 s (9 k-points) to 3.0 min (9 k-points, spin-polarised) on 16 vCPUs (AMD EPYC), summing to 13 min.", "r²SCAN single point, 2 runs (8 atoms): 2 s (72 k-points) and 3 s (128 k-points) on 4 vCPUs (AMD EPYC).", "Together these used 6.7 vCPU-hours.", "Its runs, timed or not, include those on the perfect crystal, but not any shared ones behind its element's energy."]}}